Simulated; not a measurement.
{"formula": "Zr4FeCo3", "space_group": "I4/mmm", "property": "electric field gradients and quadrupole couplings", "method": {"name": "r²SCAN", "program": "dft", "known_error": "In our tests on 74 crystals, none a known magnet or with a U, 83 quadrupole couplings lay typically 10% from the measured ones, but small ones can be far off, and in four salts with nearly degenerate d orbitals Fe's Mössbauer splittings were mostly 1.6 to 3 times too large."}, "notes": ["The gradients are for atoms at rest. Vzz is the tensor's principal value of largest size. A coupling is the size of eQVzz/h, for the isotope's tabulated quadrupole moment Q (Stone, IAEA, INDC(NDS)-0833, 2021). A site's number counts its element's sites in the structure's order.", "The gradients are those of the magnetic state, whose order, uneven filling of the orbitals or slight distortion can give a site a gradient or an asymmetry that the structure's symmetry forbids. Where it makes a site's atoms differ, the largest is given. An NQR line leaves out the hyperfine field of that order, which would split it.", "The remaining notes are on the crystal's structure and ground state.", "r²SCAN puts the magnetic metals Cr, Fe and Co too low in energy beside many of their compounds, so one that has been made can seem unstable, most of all where that element is among its competing phases.", "r²SCAN can give a metal moments that are too large, or that the real one lacks, and can choose the wrong order."], "caution": "Some of these results are doubtful; see the notes after them.", "values": {"sites": {"Zr": {"Vzz_1e21_V_per_m2": -0.25, "asymmetry": 0.9, "isotope": "91Zr", "quadrupole_coupling_size_MHz": 1.07, "highest_NQR_line_MHz": 0.288}, "Fe": {"Vzz_1e21_V_per_m2": 0.01}, "Co1": {"Vzz_1e21_V_per_m2": 0.47, "asymmetry": 0.0, "Vzz_axis": "along c", "isotope": "59Co", "quadrupole_coupling_size_MHz": 4.75, "highest_NQR_line_MHz": 1.02}, "Co2": {"Vzz_1e21_V_per_m2": -0.26, "asymmetry": 0.0, "Vzz_axis": "along c", "isotope": "59Co", "quadrupole_coupling_size_MHz": 2.63, "highest_NQR_line_MHz": 0.563}}}, "structure": {"cell": {"a": 4.533, "c": 12.812}, "sites": [["Zr", "8g", 0, 0.5, 0.1243], ["Fe", "2a", 0, 0, 0], ["Co", "2b", 0, 0, 0.5], ["Co", "4e", 0, 0, 0.2509]], "relaxed_in": "r²SCAN", "starting_structure": "a calculated one from the Alexandria database"}, "ground_state": {"method": "r²SCAN", "program": "dft", "energy_above_hull_meV_per_atom": 21, "magnetic_order": "ferromagnetic"}, "notes_on_the_results": {"notes": ["At Co1, a coarser mesh of k-points changes the gradient by 6%.", "At Co2, a coarser mesh of k-points changes the gradient by 23%.", "By Löwdin's projections, Co1's d orbitals hold 7.77 electrons, and dxy + dx²−y² − (dxz + dyz)/2 − dz² is +0.01, with z along the axis of Vzz; Co2's d orbitals hold 7.77 electrons, and dxy + dx²−y² − (dxz + dyz)/2 − dz² is 0.00, with z along the axis of Vzz. These counts move charge from anions to cations, so they compare only between sites with like neighbours, and to about 0.03 electron. A positive imbalance makes Vzz more positive, but uneven p orbitals, which aren't counted, often outweigh it.", "At Zr and Fe, a coarser mesh of k-points may change the gradient by up to a quarter, or by 0.04 × 10²¹ V/m² where it is small.", "At Fe the asymmetry comes out as 0.00. Only Vzz is given as a value, and it shows only that the gradient is near zero, since in a metal so small a one may be mostly the k-mesh's noise.", "Where the asymmetry is near 1, Vzz's sign and axis say little."]}, "run_times": {"this_property": ["r²SCAN single point with electric field gradients, 2 runs (8 atoms, spin-polarised): 33 s (1,600 k-points) and 51 s (3,087 k-points) on 16 vCPUs (AMD EPYC).", "r²SCAN single point (8 atoms, 800 k-points, spin-polarised): 82 s on 4 vCPUs (AMD EPYC).", "Together these used 28 vCPU-minutes."]}}